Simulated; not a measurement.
{"formula": "K2Co2Cl7", "space_group": "P2_1", "property": "electric field gradients and quadrupole couplings", "method": {"name": "r²SCAN+U+rVV10 (U = 2.3 eV on Co)", "program": "dft", "known_error": "In our tests on 74 crystals, none a known magnet or with a U, 83 quadrupole couplings lay typically 10% from the measured ones, but small ones can be far off, and in four salts with nearly degenerate d orbitals Fe's Mössbauer splittings were mostly 1.6 to 3 times too large."}, "notes": ["The gradients are for atoms at rest. Vzz is the tensor's principal value of largest size. A coupling is the size of eQVzz/h, for the isotope's tabulated quadrupole moment Q (Stone, IAEA, INDC(NDS)-0833, 2021). A site's number counts its element's sites in the structure's order.", "The gradients are those of the magnetic state, whose order, uneven filling of the orbitals or slight distortion can give a site a gradient or an asymmetry that the structure's symmetry forbids. Where it makes a site's atoms differ, the largest is given. An NQR line leaves out the hyperfine field of that order, which would split it.", "The remaining notes are on the crystal's structure and ground state.", "A non-collinear magnetic order, of which none was calculated, may be lower.", "In our tests on five chlorides and bromides, the gap in r²SCAN with a U was up to 1.5 eV too narrow.", "r²SCAN+U+rVV10 can choose the wrong magnetic order, or give one to a crystal that really has none."], "caution": "Some of these results are doubtful; see the notes after them.", "structure": {"cell": {"a": 6.16, "b": 14.436, "c": 6.636, "beta": 94.02}, "sites": [["K", "2a", 0.2282, 0, 0.3338], ["K", "2a", 0.2714, 0.7156, 0.663], ["Co", "2a", 0.1081, 0.4688, 0.2009], ["Co", "2a", 0.3909, 0.2431, 0.807], ["Cl", "2a", 0.0685, 0.5974, 0.0123], ["Cl", "2a", 0.2269, 0.2101, 0.5048], ["Cl", "2a", 0.2289, 0.9203, 0.7564], ["Cl", "2a", 0.2411, 0.3489, 0.0157], ["Cl", "2a", 0.2697, 0.5028, 0.5048], ["Cl", "2a", 0.2772, 0.7954, 0.2381], ["Cl", "2a", 0.4434, 0.1143, 0.9927]], "relaxed_in": "r²SCAN+U+rVV10 (U = 2.3 eV on Co)", "starting_structure": "a calculated one from the Alexandria database"}, "values": {"sites": {"K1": {"Vzz_1e21_V_per_m2": -1.14, "asymmetry": 0.52, "isotope": "39K", "quadrupole_coupling_size_MHz": 1.67, "highest_NQR_line_MHz": 0.87}, "K2": {"Vzz_1e21_V_per_m2": -1.24, "asymmetry": 0.61, "isotope": "39K", "quadrupole_coupling_size_MHz": 1.81, "highest_NQR_line_MHz": 0.958}, "Co1": {"Vzz_1e21_V_per_m2": -5.01, "asymmetry": 0.97, "isotope": "59Co", "quadrupole_coupling_size_MHz": 50.9, "highest_NQR_line_MHz": 9.79}, "Co2": {"Vzz_1e21_V_per_m2": -5.96, "asymmetry": 0.91, "isotope": "59Co", "quadrupole_coupling_size_MHz": 60.6, "highest_NQR_line_MHz": 11.8}, "Cl1": {"Vzz_1e21_V_per_m2": -12.6, "asymmetry": 0.63, "Vzz_axis": "at 89° to its shortest bond (to Co)", "isotope": "35Cl", "quadrupole_coupling_size_MHz": 25.0, "highest_NQR_line_MHz": 13.3}, "Cl2": {"Vzz_1e21_V_per_m2": 9.48, "asymmetry": 0.38, "Vzz_axis": "towards a neighbouring Co", "isotope": "35Cl", "quadrupole_coupling_size_MHz": 18.7, "highest_NQR_line_MHz": 9.59}, "Cl3": {"Vzz_1e21_V_per_m2": 9.73, "asymmetry": 0.12, "Vzz_axis": "towards a neighbouring Co", "isotope": "35Cl", "quadrupole_coupling_size_MHz": 19.2, "highest_NQR_line_MHz": 9.63}, "Cl4": {"Vzz_1e21_V_per_m2": 15.5, "asymmetry": 0.28, "Vzz_axis": "towards a neighbouring Co", "isotope": "35Cl", "quadrupole_coupling_size_MHz": 30.6, "highest_NQR_line_MHz": 15.5}, "Cl5": {"Vzz_1e21_V_per_m2": 9.5, "asymmetry": 0.28, "Vzz_axis": "towards a neighbouring Co", "isotope": "35Cl", "quadrupole_coupling_size_MHz": 18.8, "highest_NQR_line_MHz": 9.5}, "Cl6": {"Vzz_1e21_V_per_m2": 9.23, "asymmetry": 0.27, "Vzz_axis": "towards a neighbouring Co", "isotope": "35Cl", "quadrupole_coupling_size_MHz": 18.2, "highest_NQR_line_MHz": 9.23}, "Cl7": {"Vzz_1e21_V_per_m2": -12.3, "asymmetry": 0.61, "Vzz_axis": "at 88° to its shortest bond (to Co)", "isotope": "35Cl", "quadrupole_coupling_size_MHz": 24.3, "highest_NQR_line_MHz": 12.9}}}, "ground_state": {"method": "r²SCAN+U+rVV10", "program": "dft", "energy_above_hull_meV_per_atom": 119, "magnetic_order": "antiferromagnetic"}, "notes_on_the_results": {"notes": ["By Löwdin's projections, Cl1's p orbital along the axis of Vzz holds 1.96 electrons, and the two across it 1.75 each on average; Cl4's p orbital along the axis of Vzz holds 1.74 electrons, and the two across it 1.94 each on average; Cl7's p orbital along the axis of Vzz holds 1.96 electrons, and the two across it 1.75 each on average. These counts move charge from anions to cations, so they compare only between sites with like neighbours, and to about 0.03 electron. In our tests such counts followed large changes of a gradient, but not always those of about 10%.", "Where the asymmetry is near 1, Vzz's sign and axis say little.", "The remaining notes are on the crystal's structure and ground state.", "The crystal's relaxation began in space group P2_1/c with 22 atoms in the primitive cell, and didn't keep that symmetry.", "The electrons with a U may settle in several states, and this is the lowest that a search found in this cell."]}, "run_times": {"this_property": ["r²SCAN+U+rVV10 single point with electric field gradients (44 atoms, 96 k-points, spin-polarised): 8.0 min on 16 vCPUs (Intel Xeon).", "r²SCAN+U+rVV10 single point (44 atoms, 96 k-points, spin-polarised): 17 min on 16 vCPUs (Intel Xeon).", "Together these used 6.6 vCPU-hours."]}}